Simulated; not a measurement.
{"series": "On amorphous Al₂O₃ with 7.2 F per nm², one Al atom takes one C₂H₅ after another", "what_changes": "their number", "about": "These values are gathered from the members' own records, and the series may have further members that aren't given here. A pair of members is compared in the methods that have both. The methods disagree on it if two put it in opposite orders, each by more than any stated margin, and it's otherwise too close to tell if one is within that margin. Signs are counted likewise. A percentage is null where the mean size is within the margin. Agreement between methods doesn't show that they're right.", "quantities": [{"quantity": "the energy to take up the last ligand from its acid, in eV", "methods_and_checks": ["A model of a step in thermal atomic layer etching. Materials and reagents are varied systematically, so this pair needn't be a known or workable etch. Each value is the energy of its equation's right side less the left, so a large positive one is a very unfavourable step. What isn't in square brackets is a gas. Each gas is the one written molecule, though some would condense or form dimers, as those of Al and Ga do strongly. Plane-wave PAW DFT, with no zero-point terms. Learned potentials proposed the structures, r²SCAN+rVV10 converged them, and any other method is a single point on those. RPBE has no dispersion term, so can put a state that dispersion binds, as it does a large adsorbed molecule, far too high. This sort missed our check against the temperatures at which chlorosilanes and TiCl₄ begin to etch fluoride powders, which tests only an order. Over 17 cases, the energy of an atom's whole removal from one flat face in r²SCAN+rVV10 put 28 of 38 like pairs (74%) in the measured order, where the mark was 75% and chance gives 50%. Those cases rest on seven slabs, and no other ligand or sort of surface was tested. With two or more ligands on the atom, one search alone can miss a far lower form. "], "members": [{"member": "1", "note": "[surface] + C₂H₆ → [Al with 1 C₂H₅] + HF. With 1 C₂H₅, the Al atom has moved 2.9 Å from its site. The whole face can rebuild to a lower form. Its own record lists a doubt.", "r²SCAN+rVV10": 1.86, "HSE06-D3(BJ)": 1.71, "rev-vdW-DF2": 1.57, "RPBE": 1.54, "ωB97M-V": 1.65}, {"member": "2", "note": "[Al with 1 C₂H₅] + C₂H₆ → [Al with 2 C₂H₅] + HF. With 1 C₂H₅, the Al atom has moved 2.9 Å from its site. With 2 C₂H₅, the Al atom has moved 2.7 Å from its site. By a learned potential, the surface with 2 C₂H₅ on its Al atom and 2 F fewer is metastable by about 0.3 eV. The whole face can rebuild to a lower form. Its own record lists a doubt.", "r²SCAN+rVV10": 2.57, "HSE06-D3(BJ)": 2.38, "rev-vdW-DF2": 2.53, "RPBE": 2.76, "ωB97M-V": 2.5}, {"member": "3", "note": "[Al with 2 C₂H₅] + C₂H₆ → [Al with 3 C₂H₅] + HF. With 2 C₂H₅, the Al atom has moved 2.7 Å from its site. With 3 C₂H₅, the Al atom has moved 2.3 Å from its site. With 3 C₂H₅, a ligand is mainly bonded to a neighbouring Al atom. By a learned potential, the surface with 3 C₂H₅ on its Al atom and 3 F fewer is metastable by about 1.0 eV. The whole face can rebuild to a lower form. Its own record lists a doubt.", "r²SCAN+rVV10": 2.97, "HSE06-D3(BJ)": 2.73, "rev-vdW-DF2": 2.77, "RPBE": 3.07, "ωB97M-V": 2.85}], "agreement": {"margin": 0.03, "all methods but RPBE": {"on_each_member's_sign": {"agree": 3, "disagree": 0}, "on_each_pair's_order": {"agree": 3, "disagree": 0}}, "all methods": {"on_each_member's_sign": {"agree": 3, "disagree": 0}, "on_each_pair's_order": {"agree": 3, "disagree": 0}}, "HSE06-D3(BJ) against r²SCAN+rVV10": {"on_each_member's_sign": {"agree": 3, "disagree": 0}, "on_each_pair's_order": {"agree": 3, "disagree": 0}, "mean_difference": -0.193, "mean_absolute_difference_as_percent_of_the_mean_size": 7.8, "mean_absolute_difference_in_changes_between_members_as_percent_of_their_mean_size": 8.1}, "rev-vdW-DF2 against r²SCAN+rVV10": {"on_each_member's_sign": {"agree": 3, "disagree": 0}, "on_each_pair's_order": {"agree": 3, "disagree": 0}, "mean_difference": -0.177, "mean_absolute_difference_as_percent_of_the_mean_size": 7.2, "mean_absolute_difference_in_changes_between_members_as_percent_of_their_mean_size": 22.5}, "ωB97M-V against r²SCAN+rVV10": {"on_each_member's_sign": {"agree": 3, "disagree": 0}, "on_each_pair's_order": {"agree": 3, "disagree": 0}, "mean_difference": -0.133, "mean_absolute_difference_as_percent_of_the_mean_size": 5.4, "mean_absolute_difference_in_changes_between_members_as_percent_of_their_mean_size": 12.6}, "RPBE against r²SCAN+rVV10": {"on_each_member's_sign": {"agree": 3, "disagree": 0}, "on_each_pair's_order": {"agree": 3, "disagree": 0}, "mean_difference": -0.01, "mean_absolute_difference_as_percent_of_the_mean_size": 8.2, "mean_absolute_difference_in_changes_between_members_as_percent_of_their_mean_size": 45.9}}}, {"quantity": "the energy for the atom to leave with its ligands, in eV", "methods_and_checks": ["A model of a step in thermal atomic layer etching. Materials and reagents are varied systematically, so this pair needn't be a known or workable etch. Each value is the energy of its equation's right side less the left, so a large positive one is a very unfavourable step. What isn't in square brackets is a gas. Each gas is the one written molecule, though some would condense or form dimers, as those of Al and Ga do strongly. Plane-wave PAW DFT, with no zero-point terms. Learned potentials proposed the structures, r²SCAN+rVV10 converged them, and any other method is a single point on those. RPBE has no dispersion term, so can put a state that dispersion binds, as it does a large adsorbed molecule, far too high. This sort missed our check against the temperatures at which chlorosilanes and TiCl₄ begin to etch fluoride powders, which tests only an order. Over 17 cases, the energy of an atom's whole removal from one flat face in r²SCAN+rVV10 put 28 of 38 like pairs (74%) in the measured order, where the mark was 75% and chance gives 50%. Those cases rest on seven slabs, and no other ligand or sort of surface was tested. With two or more ligands on the atom, one search alone can miss a far lower form. "], "members": [{"member": "1", "note": "[Al with 1 C₂H₅] → [vacancy] + AlF₂(C₂H₅). With 1 C₂H₅, the Al atom has moved 2.9 Å from its site. The whole face can rebuild to a lower form. Its own record lists a doubt.", "r²SCAN+rVV10": 3.34, "HSE06-D3(BJ)": 3.23, "rev-vdW-DF2": 2.95, "RPBE": 1.95, "ωB97M-V": 3.31}, {"member": "2", "note": "[Al with 2 C₂H₅] → [vacancy] + AlF(C₂H₅)₂. With 2 C₂H₅, the Al atom has moved 2.7 Å from its site. By a learned potential, the surface with 2 C₂H₅ on its Al atom and 2 F fewer is metastable by about 0.3 eV. The whole face can rebuild to a lower form. Its own record lists a doubt.", "r²SCAN+rVV10": 2.9, "HSE06-D3(BJ)": 2.87, "rev-vdW-DF2": 2.47, "RPBE": 1.24, "ωB97M-V": 2.89}, {"member": "3", "note": "[Al with 3 C₂H₅] → [vacancy] + Al(C₂H₅)₃. With 3 C₂H₅, the Al atom has moved 2.3 Å from its site. With 3 C₂H₅, a ligand is mainly bonded to a neighbouring Al atom. By a learned potential, the surface with 3 C₂H₅ on its Al atom and 3 F fewer is metastable by about 1.0 eV. The whole face can rebuild to a lower form. Its own record lists a doubt.", "r²SCAN+rVV10": 2.19, "HSE06-D3(BJ)": 2.27, "rev-vdW-DF2": 1.88, "RPBE": 0.37, "ωB97M-V": 2.23}], "agreement": {"margin": 0.03, "all methods but RPBE": {"on_each_member's_sign": {"agree": 3, "disagree": 0}, "on_each_pair's_order": {"agree": 3, "disagree": 0}}, "all methods": {"on_each_member's_sign": {"agree": 3, "disagree": 0}, "on_each_pair's_order": {"agree": 3, "disagree": 0}}, "HSE06-D3(BJ) against r²SCAN+rVV10": {"on_each_member's_sign": {"agree": 3, "disagree": 0}, "on_each_pair's_order": {"agree": 3, "disagree": 0}, "mean_difference": -0.02, "mean_absolute_difference_as_percent_of_the_mean_size": 2.6, "mean_absolute_difference_in_changes_between_members_as_percent_of_their_mean_size": 16.5}, "rev-vdW-DF2 against r²SCAN+rVV10": {"on_each_member's_sign": {"agree": 3, "disagree": 0}, "on_each_pair's_order": {"agree": 3, "disagree": 0}, "mean_difference": -0.377, "mean_absolute_difference_as_percent_of_the_mean_size": 13.4, "mean_absolute_difference_in_changes_between_members_as_percent_of_their_mean_size": 10.4}, "ωB97M-V against r²SCAN+rVV10": {"on_each_member's_sign": {"agree": 3, "disagree": 0}, "on_each_pair's_order": {"agree": 3, "disagree": 0}, "mean_difference": 0.0, "mean_absolute_difference_as_percent_of_the_mean_size": 0.9, "mean_absolute_difference_in_changes_between_members_as_percent_of_their_mean_size": 6.1}, "RPBE against r²SCAN+rVV10": {"on_each_member's_sign": {"agree": 3, "disagree": 0}, "on_each_pair's_order": {"agree": 3, "disagree": 0}, "mean_difference": -1.62, "mean_absolute_difference_as_percent_of_the_mean_size": 57.8, "mean_absolute_difference_in_changes_between_members_as_percent_of_their_mean_size": 37.4}}}, {"quantity": "the energy of the whole removal from this site, in eV", "methods_and_checks": ["A model of a step in thermal atomic layer etching. Materials and reagents are varied systematically, so this pair needn't be a known or workable etch. Each value is the energy of its equation's right side less the left, so a large positive one is a very unfavourable step. What isn't in square brackets is a gas. Each gas is the one written molecule, though some would condense or form dimers, as those of Al and Ga do strongly. Plane-wave PAW DFT, with no zero-point terms. Learned potentials proposed the structures, r²SCAN+rVV10 converged them, and any other method is a single point on those. RPBE has no dispersion term, so can put a state that dispersion binds, as it does a large adsorbed molecule, far too high. This sort missed our check against the temperatures at which chlorosilanes and TiCl₄ begin to etch fluoride powders, which tests only an order. Over 17 cases, the energy of an atom's whole removal from one flat face in r²SCAN+rVV10 put 28 of 38 like pairs (74%) in the measured order, where the mark was 75% and chance gives 50%. Those cases rest on seven slabs, and no other ligand or sort of surface was tested. With two or more ligands on the atom, one search alone can miss a far lower form. "], "members": [{"member": "1", "note": "[surface] + C₂H₆ → [vacancy] + AlF₂(C₂H₅) + HF. The whole face can rebuild to a lower form. Its own record lists a doubt.", "r²SCAN+rVV10": 5.19, "HSE06-D3(BJ)": 4.94, "rev-vdW-DF2": 4.52, "RPBE": 3.5, "ωB97M-V": 4.95}, {"member": "2", "note": "[surface] + 2 C₂H₆ → [vacancy] + AlF(C₂H₅)₂ + 2 HF. The whole face can rebuild to a lower form. Its own record lists a doubt.", "r²SCAN+rVV10": 7.33, "HSE06-D3(BJ)": 6.96, "rev-vdW-DF2": 6.57, "RPBE": 5.55, "ωB97M-V": 7.04}, {"member": "3", "note": "[surface] + 3 C₂H₆ → [vacancy] + Al(C₂H₅)₃ + 3 HF. The whole face can rebuild to a lower form. Its own record lists a doubt.", "r²SCAN+rVV10": 9.59, "HSE06-D3(BJ)": 9.08, "rev-vdW-DF2": 8.75, "RPBE": 7.75, "ωB97M-V": 9.23}], "agreement": {"margin": 0.03, "all methods but RPBE": {"on_each_member's_sign": {"agree": 3, "disagree": 0}, "on_each_pair's_order": {"agree": 3, "disagree": 0}}, "all methods": {"on_each_member's_sign": {"agree": 3, "disagree": 0}, "on_each_pair's_order": {"agree": 3, "disagree": 0}}, "HSE06-D3(BJ) against r²SCAN+rVV10": {"on_each_member's_sign": {"agree": 3, "disagree": 0}, "on_each_pair's_order": {"agree": 3, "disagree": 0}, "mean_difference": -0.377, "mean_absolute_difference_as_percent_of_the_mean_size": 5.1, "mean_absolute_difference_in_changes_between_members_as_percent_of_their_mean_size": 5.9}, "rev-vdW-DF2 against r²SCAN+rVV10": {"on_each_member's_sign": {"agree": 3, "disagree": 0}, "on_each_pair's_order": {"agree": 3, "disagree": 0}, "mean_difference": -0.757, "mean_absolute_difference_as_percent_of_the_mean_size": 10.3, "mean_absolute_difference_in_changes_between_members_as_percent_of_their_mean_size": 3.9}, "ωB97M-V against r²SCAN+rVV10": {"on_each_member's_sign": {"agree": 3, "disagree": 0}, "on_each_pair's_order": {"agree": 3, "disagree": 0}, "mean_difference": -0.297, "mean_absolute_difference_as_percent_of_the_mean_size": 4.0, "mean_absolute_difference_in_changes_between_members_as_percent_of_their_mean_size": 2.7}, "RPBE against r²SCAN+rVV10": {"on_each_member's_sign": {"agree": 3, "disagree": 0}, "on_each_pair's_order": {"agree": 3, "disagree": 0}, "mean_difference": -1.77, "mean_absolute_difference_as_percent_of_the_mean_size": 24.0, "mean_absolute_difference_in_changes_between_members_as_percent_of_their_mean_size": 3.4}}}, {"quantity": "the energy to take up the last ligand from another reagent, in eV", "methods_and_checks": ["A model of a step in thermal atomic layer etching. Materials and reagents are varied systematically, so this pair needn't be a known or workable etch. Each value is the energy of its equation's right side less the left, so a large positive one is a very unfavourable step. What isn't in square brackets is a gas. Each gas is the one written molecule, though some would condense or form dimers, as those of Al and Ga do strongly. Plane-wave PAW DFT, with no zero-point terms. Learned potentials proposed the structures, r²SCAN+rVV10 converged them, and any other method is a single point on those. RPBE has no dispersion term, so can put a state that dispersion binds, as it does a large adsorbed molecule, far too high. This sort missed our check against the temperatures at which chlorosilanes and TiCl₄ begin to etch fluoride powders, which tests only an order. Over 17 cases, the energy of an atom's whole removal from one flat face in r²SCAN+rVV10 put 28 of 38 like pairs (74%) in the measured order, where the mark was 75% and chance gives 50%. Those cases rest on seven slabs, and no other ligand or sort of surface was tested. With two or more ligands on the atom, one search alone can miss a far lower form. "], "members": [{"member": "1", "note": "[surface] + Zn(C₂H₅)₂ → [Al with 1 C₂H₅] + ZnF(C₂H₅). With 1 C₂H₅, the Al atom has moved 2.9 Å from its site. The whole face can rebuild to a lower form. Its own record lists a doubt.", "r²SCAN+rVV10": 0.54, "HSE06-D3(BJ)": 0.49, "rev-vdW-DF2": 0.31, "RPBE": 0.26, "ωB97M-V": 0.38}, {"member": "2", "note": "[Al with 1 C₂H₅] + Zn(C₂H₅)₂ → [Al with 2 C₂H₅] + ZnF(C₂H₅). With 1 C₂H₅, the Al atom has moved 2.9 Å from its site. With 2 C₂H₅, the Al atom has moved 2.7 Å from its site. By a learned potential, the surface with 2 C₂H₅ on its Al atom and 2 F fewer is metastable by about 0.3 eV. The whole face can rebuild to a lower form. Its own record lists a doubt.", "r²SCAN+rVV10": 1.25, "HSE06-D3(BJ)": 1.16, "rev-vdW-DF2": 1.26, "RPBE": 1.48, "ωB97M-V": 1.24}, {"member": "3", "note": "[Al with 2 C₂H₅] + Zn(C₂H₅)₂ → [Al with 3 C₂H₅] + ZnF(C₂H₅). With 2 C₂H₅, the Al atom has moved 2.7 Å from its site. With 3 C₂H₅, the Al atom has moved 2.3 Å from its site. With 3 C₂H₅, a ligand is mainly bonded to a neighbouring Al atom. By a learned potential, the surface with 3 C₂H₅ on its Al atom and 3 F fewer is metastable by about 1.0 eV. The whole face can rebuild to a lower form. Its own record lists a doubt.", "r²SCAN+rVV10": 1.65, "HSE06-D3(BJ)": 1.51, "rev-vdW-DF2": 1.5, "RPBE": 1.79, "ωB97M-V": 1.59}], "agreement": {"margin": 0.03, "all methods but RPBE": {"on_each_member's_sign": {"agree": 3, "disagree": 0}, "on_each_pair's_order": {"agree": 3, "disagree": 0}}, "all methods": {"on_each_member's_sign": {"agree": 3, "disagree": 0}, "on_each_pair's_order": {"agree": 3, "disagree": 0}}, "HSE06-D3(BJ) against r²SCAN+rVV10": {"on_each_member's_sign": {"agree": 3, "disagree": 0}, "on_each_pair's_order": {"agree": 3, "disagree": 0}, "mean_difference": -0.0933, "mean_absolute_difference_as_percent_of_the_mean_size": 8.1, "mean_absolute_difference_in_changes_between_members_as_percent_of_their_mean_size": 8.1}, "rev-vdW-DF2 against r²SCAN+rVV10": {"on_each_member's_sign": {"agree": 3, "disagree": 0}, "on_each_pair's_order": {"agree": 3, "disagree": 0}, "mean_difference": -0.123, "mean_absolute_difference_as_percent_of_the_mean_size": 11.3, "mean_absolute_difference_in_changes_between_members_as_percent_of_their_mean_size": 21.6}, "ωB97M-V against r²SCAN+rVV10": {"on_each_member's_sign": {"agree": 3, "disagree": 0}, "on_each_pair's_order": {"agree": 3, "disagree": 0}, "mean_difference": -0.0767, "mean_absolute_difference_as_percent_of_the_mean_size": 6.7, "mean_absolute_difference_in_changes_between_members_as_percent_of_their_mean_size": 13.5}, "RPBE against r²SCAN+rVV10": {"on_each_member's_sign": {"agree": 3, "disagree": 0}, "on_each_pair's_order": {"agree": 3, "disagree": 0}, "mean_difference": 0.03, "mean_absolute_difference_as_percent_of_the_mean_size": 18.9, "mean_absolute_difference_in_changes_between_members_as_percent_of_their_mean_size": 45.9}}}, {"quantity": "the energy of the whole removal from this site by that reagent, in eV", "methods_and_checks": ["A model of a step in thermal atomic layer etching. Materials and reagents are varied systematically, so this pair needn't be a known or workable etch. Each value is the energy of its equation's right side less the left, so a large positive one is a very unfavourable step. What isn't in square brackets is a gas. Each gas is the one written molecule, though some would condense or form dimers, as those of Al and Ga do strongly. Plane-wave PAW DFT, with no zero-point terms. Learned potentials proposed the structures, r²SCAN+rVV10 converged them, and any other method is a single point on those. RPBE has no dispersion term, so can put a state that dispersion binds, as it does a large adsorbed molecule, far too high. This sort missed our check against the temperatures at which chlorosilanes and TiCl₄ begin to etch fluoride powders, which tests only an order. Over 17 cases, the energy of an atom's whole removal from one flat face in r²SCAN+rVV10 put 28 of 38 like pairs (74%) in the measured order, where the mark was 75% and chance gives 50%. Those cases rest on seven slabs, and no other ligand or sort of surface was tested. With two or more ligands on the atom, one search alone can miss a far lower form. "], "members": [{"member": "1", "note": "[surface] + Zn(C₂H₅)₂ → [vacancy] + AlF₂(C₂H₅) + ZnF(C₂H₅). The whole face can rebuild to a lower form. Its own record lists a doubt.", "r²SCAN+rVV10": 3.87, "HSE06-D3(BJ)": 3.73, "rev-vdW-DF2": 3.25, "RPBE": 2.22, "ωB97M-V": 3.69}, {"member": "2", "note": "[surface] + 2 Zn(C₂H₅)₂ → [vacancy] + AlF(C₂H₅)₂ + 2 ZnF(C₂H₅). The whole face can rebuild to a lower form. Its own record lists a doubt.", "r²SCAN+rVV10": 4.69, "HSE06-D3(BJ)": 4.52, "rev-vdW-DF2": 4.04, "RPBE": 2.98, "ωB97M-V": 4.51}, {"member": "3", "note": "[surface] + 3 Zn(C₂H₅)₂ → [vacancy] + Al(C₂H₅)₃ + 3 ZnF(C₂H₅). The whole face can rebuild to a lower form. Its own record lists a doubt.", "r²SCAN+rVV10": 5.63, "HSE06-D3(BJ)": 5.43, "rev-vdW-DF2": 4.95, "RPBE": 3.9, "ωB97M-V": 5.45}], "agreement": {"margin": 0.03, "all methods but RPBE": {"on_each_member's_sign": {"agree": 3, "disagree": 0}, "on_each_pair's_order": {"agree": 3, "disagree": 0}}, "all methods": {"on_each_member's_sign": {"agree": 3, "disagree": 0}, "on_each_pair's_order": {"agree": 3, "disagree": 0}}, "HSE06-D3(BJ) against r²SCAN+rVV10": {"on_each_member's_sign": {"agree": 3, "disagree": 0}, "on_each_pair's_order": {"agree": 3, "disagree": 0}, "mean_difference": -0.17, "mean_absolute_difference_as_percent_of_the_mean_size": 3.6, "mean_absolute_difference_in_changes_between_members_as_percent_of_their_mean_size": 3.4}, "rev-vdW-DF2 against r²SCAN+rVV10": {"on_each_member's_sign": {"agree": 3, "disagree": 0}, "on_each_pair's_order": {"agree": 3, "disagree": 0}, "mean_difference": -0.65, "mean_absolute_difference_as_percent_of_the_mean_size": 13.7, "mean_absolute_difference_in_changes_between_members_as_percent_of_their_mean_size": 3.4}, "ωB97M-V against r²SCAN+rVV10": {"on_each_member's_sign": {"agree": 3, "disagree": 0}, "on_each_pair's_order": {"agree": 3, "disagree": 0}, "mean_difference": -0.18, "mean_absolute_difference_as_percent_of_the_mean_size": 3.8, "mean_absolute_difference_in_changes_between_members_as_percent_of_their_mean_size": 0.0}, "RPBE against r²SCAN+rVV10": {"on_each_member's_sign": {"agree": 3, "disagree": 0}, "on_each_pair's_order": {"agree": 3, "disagree": 0}, "mean_difference": -1.7, "mean_absolute_difference_as_percent_of_the_mean_size": 35.9, "mean_absolute_difference_in_changes_between_members_as_percent_of_their_mean_size": 4.5}}}]}